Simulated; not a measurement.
{"series": "Sn on Ga in GaSb", "what_changes": "the dopant's concentration, and with it the shape of its ordered array", "about": "These values are gathered from the members' own records, and the series may have further members that aren't given here. A pair of members is compared in the methods that have both. The methods disagree on it if two put it in opposite orders, each by more than any stated margin, and it's otherwise too close to tell if one is within that margin. Signs are counted likewise. A percentage is null where the mean size is within the margin. Agreement between methods doesn't show that they're right.", "quantities": [{"quantity": "free electrons for each dopant, with holes negative", "methods_and_checks": ["Plane-wave PAW calculations in VASP 6.6.1 (our patched build) of ordered supercells with the undoped lattice, on r²SCAN's structures (with rVV10 in a layered host), with no spin–orbit coupling. Our own script unfolds their bands onto the host's."], "members": [{"member": "1.56% of the Ga sites (2.7×10²⁰ cm⁻³)", "r²SCAN": 1.0, "TASK": 1.0, "LAK": 1.0}, {"member": "3.12% of the Ga sites (5.5×10²⁰ cm⁻³)", "r²SCAN": 1.0, "TASK": 1.0, "LAK": 1.0}, {"member": "6.25% of the Ga sites (1.1×10²¹ cm⁻³)", "HSE06": 1.0, "r²SCAN": 1.0, "TASK": 1.0, "LAK": 1.0}], "agreement": {"margin": 0.15, "all methods": {"on_each_member's_sign": {"agree": 3, "disagree": 0}, "on_each_pair's_order": {"agree": 0, "disagree": 0, "too_close_to_tell": 3}}, "TASK against r²SCAN": {"on_each_member's_sign": {"agree": 3, "disagree": 0}, "on_each_pair's_order": {"agree": 0, "disagree": 0, "too_close_to_tell": 3}, "mean_difference": 0.0, "mean_absolute_difference_as_percent_of_the_mean_size": 0.0, "mean_absolute_difference_in_changes_between_members_as_percent_of_their_mean_size": null}, "LAK against r²SCAN": {"on_each_member's_sign": {"agree": 3, "disagree": 0}, "on_each_pair's_order": {"agree": 0, "disagree": 0, "too_close_to_tell": 3}, "mean_difference": 0.0, "mean_absolute_difference_as_percent_of_the_mean_size": 0.0, "mean_absolute_difference_in_changes_between_members_as_percent_of_their_mean_size": null}}}, {"quantity": "the change in the gap between the host's band edges, at the undoped lattice, in eV", "methods_and_checks": ["Plane-wave PAW calculations in VASP 6.6.1 (our patched build) of ordered supercells with the undoped lattice, on r²SCAN's structures (with rVV10 in a layered host), with no spin–orbit coupling. Our own script unfolds their bands onto the host's. None of these functionals has the carriers' dynamical screening, which narrows a real doped crystal's gap, and only the hybrid has part of their exchange. The gap's narrowing by carriers missed our check: for Si in β-Ga₂O₃ and Zn in GaAs, HSE06 gave only about 12% of that inferred from measurements, and the meta-GGAs about 5%. For 11 isovalent dopants in tetrahedral hosts and In₂O₃, HSE06's change of gap, with the lattice free, always had the measured sign, and a median error of 0.02 eV, or 18% (15 to 34% in the meta-GGAs). It missed our check on the differences between one host's dopants. The array's shape matters. For 147 dopants in two shapes of cell, scaled to one concentration, r²SCAN's change of gap differed by a median of 0.012 eV (28% of it), and for one in ten by over 0.04 eV, or more than its own size. The edges are the host's own, at Γ and at Γ, and each is the mean of any states that the dopant splits, at one k-point of the cell. Its own states, a split-off one or another valley may lie further into the gap."], "members": [{"member": "1.56% of the Ga sites (2.7×10²⁰ cm⁻³)", "r²SCAN": -0.015, "TASK": -0.043, "LAK": -0.028}, {"member": "3.12% of the Ga sites (5.5×10²⁰ cm⁻³)", "r²SCAN": -0.006, "TASK": -0.017, "LAK": -0.014}, {"member": "6.25% of the Ga sites (1.1×10²¹ cm⁻³)", "HSE06": -0.048, "r²SCAN": -0.018, "TASK": -0.051, "LAK": -0.031}], "agreement": {"margin": 0.01, "all methods": {"on_each_member's_sign": {"agree": 2, "disagree": 0, "too_close_to_tell": 1}, "on_each_pair's_order": {"agree": 1, "disagree": 0, "too_close_to_tell": 2}}, "TASK against r²SCAN": {"on_each_member's_sign": {"agree": 2, "disagree": 0, "too_close_to_tell": 1}, "on_each_pair's_order": {"agree": 1, "disagree": 0, "too_close_to_tell": 2}, "mean_difference": -0.024, "mean_absolute_difference_as_percent_of_the_mean_size": 184.6, "mean_absolute_difference_in_changes_between_members_as_percent_of_their_mean_size": null}, "LAK against r²SCAN": {"on_each_member's_sign": {"agree": 2, "disagree": 0, "too_close_to_tell": 1}, "on_each_pair's_order": {"agree": 1, "disagree": 0, "too_close_to_tell": 2}, "mean_difference": -0.0113, "mean_absolute_difference_as_percent_of_the_mean_size": 87.2, "mean_absolute_difference_in_changes_between_members_as_percent_of_their_mean_size": null}}}, {"quantity": "the Fermi level's depth into the conduction band, in eV", "methods_and_checks": ["Plane-wave PAW calculations in VASP 6.6.1 (our patched build) of ordered supercells with the undoped lattice, on r²SCAN's structures (with rVV10 in a layered host), with no spin–orbit coupling. Our own script unfolds their bands onto the host's. The rise of the absorption edge, or of the Fermi level over the valence edge, missed our check: for 10 donors in oxides and GaN, HSE06's was always above the measured one, by a median of 0.24 eV, or 82%, and the meta-GGAs' by 0.23 to 0.29 eV. It had the right order in 39 of the 41 pairs of one lab's samples that differ by over 0.05 eV. Between two shapes of cell, for 120 donors and acceptors in r²SCAN, the dopant's effect on the Fermi level differed by a median of 0.006 eV (2% of its depth), and for one in ten by over 0.04 eV (9%). Its effect on the mass differed by under 4% of the mass for nine in ten."], "members": [{"member": "1.56% of the Ga sites (2.7×10²⁰ cm⁻³)", "r²SCAN": 0.424, "TASK": 0.445, "LAK": 0.353}, {"member": "3.12% of the Ga sites (5.5×10²⁰ cm⁻³)", "r²SCAN": 0.514, "TASK": 0.497, "LAK": 0.436}, {"member": "6.25% of the Ga sites (1.1×10²¹ cm⁻³)", "HSE06": 0.587, "r²SCAN": 0.609, "TASK": 0.612, "LAK": 0.531}], "agreement": {"margin": 0.03, "all methods": {"on_each_member's_sign": {"agree": 3, "disagree": 0}, "on_each_pair's_order": {"agree": 3, "disagree": 0}}, "TASK against r²SCAN": {"on_each_member's_sign": {"agree": 3, "disagree": 0}, "on_each_pair's_order": {"agree": 3, "disagree": 0}, "mean_difference": 0.00233, "mean_absolute_difference_as_percent_of_the_mean_size": 2.7, "mean_absolute_difference_in_changes_between_members_as_percent_of_their_mean_size": 20.5}, "LAK against r²SCAN": {"on_each_member's_sign": {"agree": 3, "disagree": 0}, "on_each_pair's_order": {"agree": 3, "disagree": 0}, "mean_difference": -0.0757, "mean_absolute_difference_as_percent_of_the_mean_size": 14.7, "mean_absolute_difference_in_changes_between_members_as_percent_of_their_mean_size": 3.8}}}, {"quantity": "the electrons' optical mass, in free electron masses", "methods_and_checks": ["Plane-wave PAW calculations in VASP 6.6.1 (our patched build) of ordered supercells with the undoped lattice, on r²SCAN's structures (with rVV10 in a layered host), with no spin–orbit coupling. Our own script unfolds their bands onto the host's. The masses missed our check against measured plasma energies: for 10 pairs of host and dopant, HSE06's median error was 32%, and the meta-GGAs' 19 to 34%. In HSE06, Mo in In₂O₃ got no mass, and counts as a miss. P in Ge was within 1%, Sn in In₂O₃ about 10% too light, C in GaAs 45% too heavy, and Nb in SrTiO₃ 65% too light. Two labs' masses for Al in ZnO themselves differ by a factor of 1.8. Between two shapes of cell, for 120 donors and acceptors in r²SCAN, the dopant's effect on the Fermi level differed by a median of 0.006 eV (2% of its depth), and for one in ten by over 0.04 eV (9%). Its effect on the mass differed by under 4% of the mass for nine in ten."], "members": [{"member": "1.56% of the Ga sites (2.7×10²⁰ cm⁻³)", "r²SCAN": 0.155, "TASK": 0.157, "LAK": 0.165}, {"member": "3.12% of the Ga sites (5.5×10²⁰ cm⁻³)", "r²SCAN": 0.172, "TASK": 0.181, "LAK": 0.18}, {"member": "6.25% of the Ga sites (1.1×10²¹ cm⁻³)", "HSE06": 0.198, "r²SCAN": 0.201, "TASK": 0.2, "LAK": 0.209}], "agreement": {"margin": 0.02, "all methods": {"on_each_member's_sign": {"agree": 3, "disagree": 0}, "on_each_pair's_order": {"agree": 1, "disagree": 0, "too_close_to_tell": 2}}, "TASK against r²SCAN": {"on_each_member's_sign": {"agree": 3, "disagree": 0}, "on_each_pair's_order": {"agree": 1, "disagree": 0, "too_close_to_tell": 2}, "mean_difference": 0.00333, "mean_absolute_difference_as_percent_of_the_mean_size": 2.3, "mean_absolute_difference_in_changes_between_members_as_percent_of_their_mean_size": 21.7}, "LAK against r²SCAN": {"on_each_member's_sign": {"agree": 3, "disagree": 0}, "on_each_pair's_order": {"agree": 2, "disagree": 0, "too_close_to_tell": 1}, "mean_difference": 0.00867, "mean_absolute_difference_as_percent_of_the_mean_size": 4.9, "mean_absolute_difference_in_changes_between_members_as_percent_of_their_mean_size": 4.3}}}, {"quantity": "the electrons' optical mass over that of the undoped host's rigid bands with as many, less one, in %", "methods_and_checks": ["Plane-wave PAW calculations in VASP 6.6.1 (our patched build) of ordered supercells with the undoped lattice, on r²SCAN's structures (with rVV10 in a layered host), with no spin–orbit coupling. Our own script unfolds their bands onto the host's. Between two shapes of cell, for 120 donors and acceptors in r²SCAN, the dopant's effect on the Fermi level differed by a median of 0.006 eV (2% of its depth), and for one in ten by over 0.04 eV (9%). Its effect on the mass differed by under 4% of the mass for nine in ten."], "members": [{"member": "1.56% of the Ga sites (2.7×10²⁰ cm⁻³)", "r²SCAN": 3.0, "TASK": 0.0, "LAK": 3.0}, {"member": "3.12% of the Ga sites (5.5×10²⁰ cm⁻³)", "r²SCAN": 1.0, "TASK": 4.0, "LAK": 2.0}, {"member": "6.25% of the Ga sites (1.1×10²¹ cm⁻³)", "HSE06": -2.0, "r²SCAN": -1.0, "TASK": -1.0, "LAK": -1.0}], "agreement": {"margin": 8.0, "all methods": {"on_each_member's_sign": {"agree": 0, "disagree": 0, "too_close_to_tell": 3}, "on_each_pair's_order": {"agree": 0, "disagree": 0, "too_close_to_tell": 3}}, "TASK against r²SCAN": {"on_each_member's_sign": {"agree": 0, "disagree": 0, "too_close_to_tell": 3}, "on_each_pair's_order": {"agree": 0, "disagree": 0, "too_close_to_tell": 3}, "mean_difference": 0.0, "mean_absolute_difference_as_percent_of_the_mean_size": null, "mean_absolute_difference_in_changes_between_members_as_percent_of_their_mean_size": null}, "LAK against r²SCAN": {"on_each_member's_sign": {"agree": 0, "disagree": 0, "too_close_to_tell": 3}, "on_each_pair's_order": {"agree": 0, "disagree": 0, "too_close_to_tell": 3}, "mean_difference": 0.333, "mean_absolute_difference_as_percent_of_the_mean_size": null, "mean_absolute_difference_in_changes_between_members_as_percent_of_their_mean_size": null}}}, {"quantity": "the rise of the vertical absorption edge with electrons, at the undoped lattice, in eV", "methods_and_checks": ["Plane-wave PAW calculations in VASP 6.6.1 (our patched build) of ordered supercells with the undoped lattice, on r²SCAN's structures (with rVV10 in a layered host), with no spin–orbit coupling. Our own script unfolds their bands onto the host's. None of these functionals has the carriers' dynamical screening, which narrows a real doped crystal's gap, and only the hybrid has part of their exchange. The rise of the absorption edge, or of the Fermi level over the valence edge, missed our check: for 10 donors in oxides and GaN, HSE06's was always above the measured one, by a median of 0.24 eV, or 82%, and the meta-GGAs' by 0.23 to 0.29 eV. It had the right order in 39 of the 41 pairs of one lab's samples that differ by over 0.05 eV."], "members": [{"member": "1.56% of the Ga sites (2.7×10²⁰ cm⁻³)", "r²SCAN": 0.424, "TASK": 0.424, "LAK": 0.34}, {"member": "3.12% of the Ga sites (5.5×10²⁰ cm⁻³)", "r²SCAN": 0.53, "TASK": 0.512, "LAK": 0.444}, {"member": "6.25% of the Ga sites (1.1×10²¹ cm⁻³)", "HSE06": 0.571, "r²SCAN": 0.624, "TASK": 0.613, "LAK": 0.531}], "agreement": {"margin": 0.03, "all methods": {"on_each_member's_sign": {"agree": 3, "disagree": 0}, "on_each_pair's_order": {"agree": 3, "disagree": 0}}, "TASK against r²SCAN": {"on_each_member's_sign": {"agree": 3, "disagree": 0}, "on_each_pair's_order": {"agree": 3, "disagree": 0}, "mean_difference": -0.00967, "mean_absolute_difference_as_percent_of_the_mean_size": 1.8, "mean_absolute_difference_in_changes_between_members_as_percent_of_their_mean_size": 9.0}, "LAK against r²SCAN": {"on_each_member's_sign": {"agree": 3, "disagree": 0}, "on_each_pair's_order": {"agree": 3, "disagree": 0}, "mean_difference": -0.0877, "mean_absolute_difference_as_percent_of_the_mean_size": 16.7, "mean_absolute_difference_in_changes_between_members_as_percent_of_their_mean_size": 4.5}}}, {"quantity": "the change in the gap once the lattice is free, in eV", "methods_and_checks": ["Plane-wave PAW calculations in VASP 6.6.1 (our patched build) of ordered supercells with the undoped lattice, on r²SCAN's structures (with rVV10 in a layered host), with no spin–orbit coupling. Our own script unfolds their bands onto the host's. None of these functionals has the carriers' dynamical screening, which narrows a real doped crystal's gap, and only the hybrid has part of their exchange. The gap's narrowing by carriers missed our check: for Si in β-Ga₂O₃ and Zn in GaAs, HSE06 gave only about 12% of that inferred from measurements, and the meta-GGAs about 5%. For 11 isovalent dopants in tetrahedral hosts and In₂O₃, HSE06's change of gap, with the lattice free, always had the measured sign, and a median error of 0.02 eV, or 18% (15 to 34% in the meta-GGAs). It missed our check on the differences between one host's dopants. The array's shape matters. For 147 dopants in two shapes of cell, scaled to one concentration, r²SCAN's change of gap differed by a median of 0.012 eV (28% of it), and for one in ten by over 0.04 eV, or more than its own size. The edges are the host's own, at Γ and at Γ, and each is the mean of any states that the dopant splits, at one k-point of the cell. Its own states, a split-off one or another valley may lie further into the gap. To that is added the undoped host's change of gap, in r²SCAN, under the strain that would free the doped cell."], "members": [{"member": "3.12% of the Ga sites (5.5×10²⁰ cm⁻³)", "r²SCAN": -0.092, "TASK": -0.103, "LAK": -0.1}, {"member": "6.25% of the Ga sites (1.1×10²¹ cm⁻³)", "HSE06": -0.211, "r²SCAN": -0.18, "TASK": -0.213, "LAK": -0.193}], "agreement": {"margin": 0.01, "all methods": {"on_each_member's_sign": {"agree": 2, "disagree": 0}, "on_each_pair's_order": {"agree": 1, "disagree": 0}}, "TASK against r²SCAN": {"on_each_member's_sign": {"agree": 2, "disagree": 0}, "on_each_pair's_order": {"agree": 1, "disagree": 0}, "mean_difference": -0.022, "mean_absolute_difference_as_percent_of_the_mean_size": 16.2, "mean_absolute_difference_in_changes_between_members_as_percent_of_their_mean_size": 25.0}, "LAK against r²SCAN": {"on_each_member's_sign": {"agree": 2, "disagree": 0}, "on_each_pair's_order": {"agree": 1, "disagree": 0}, "mean_difference": -0.0105, "mean_absolute_difference_as_percent_of_the_mean_size": 7.7, "mean_absolute_difference_in_changes_between_members_as_percent_of_their_mean_size": 5.7}}}, {"quantity": "the lattice's mean linear strain over the dopants' density, in Å³", "methods_and_checks": ["r²SCAN in VASP 6.6.1 (our patched build): the stress of an ordered supercell, relaxed at the undoped lattice, over the host's stiffness. Against measured lattices, for 17 dopants in Si, Ge, diamond, GaAs, GaSb and two oxides, the median error in the strain over the dopants' density was 0.25 Å³, or 9%, with every sign right, which passed our check. In those oxides, Nb's in SrTiO₃ was 1% too large, and Sn's in In₂O₃ 37% too small. It has no layered host. "], "members": [{"member": "3.12% of the Ga sites (5.5×10²⁰ cm⁻³)", "r²SCAN": 6.87}, {"member": "6.25% of the Ga sites (1.1×10²¹ cm⁻³)", "r²SCAN": 6.46}]}]}